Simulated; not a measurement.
{"formula": "Ba2Bi2O2Se3", "space_group": "C2/m", "property": "orbital make-up of the electronic states", "method": {"name": "r²SCAN+rVV10, with Löwdin's projections of the states", "program": "our DFT code", "known_error": "In our tests on 61 crystals, our DFT code and VASP agreed within 0.05 eV on a centre and 1 point on a share nine times in ten, but another choice of orbitals often changes a share by 10 to 60% of itself, and typically moves a centre by 0.1 eV, or by 0.3 for an early metal's d and 0.7 for a metal's p."}, "notes": ["Our DFT code projects the states on free atoms' orbitals, made orthogonal by Löwdin's method, and our own script averages over energy, so counts and shares are approximate.", "A shell's centre is the mean energy of the middle 80% of its filled states, over all its element's atoms, and its marks are the means around their 10% and 90% points. Its count includes its share of the bonds, so a formally empty shell has one too.", "What a shell has below the lowest energy that is counted, as in the 2s bands of N, O and F, is left out, so its count can be short.", "Energies are from the valence-band top, and states are counted down to −12 eV, or −17 for Ba 5p and Bi 6s. A shell may have gaps between its marks, so its centre is a mean and needn't be a level. Weight in a distant band can pull a mark far out, and the centre too.", "The shares of the highest filled and the lowest empty state are means over any states that are degenerate with them. Those within 0.3 eV can differ, since a flatter band nearby can outweigh that state.", "The rest of the states lies in shells that aren't named, such as most elements' outer s, or in no orbital, as between the atoms. Most metals' empty p shells aren't projected on, so their neighbours' counts and shares take in part of that weight.", "The empty d shell of Ba is projected on for the shares, and not for the counts.", "The d shell of Ba is wide enough to take in part of the neighbours' states, so its weight in the filled states can be too high.", "These states are calculated without spin–orbit coupling, which would split Ba 5p, Bi 6p and Se 4p.", "The remaining notes are on the crystal's structure and ground state.", "Without spin–orbit coupling, the gap in r²SCAN+rVV10 of a compound of Pb, Bi or Po can be far wider than the real one, as it is in PbTe and Bi₂Te₃.", "With spin–orbit coupling a gap in r²SCAN+rVV10 is usually too narrow, so it needn't be nearer the real one than the gap without."], "structure": {"cell": {"a": 13.905, "b": 4.18, "c": 9.781, "beta": 123.6}, "sites": [["Ba", "4i", 0.0989, 0, 0.3963], ["Bi", "4i", 0.3135, 0, 0.8668], ["O", "4i", 0.3138, 0, 0.6543], ["Se", "2a", 0, 0, 0], ["Se", "4i", 0.3611, 0, 0.2709]], "relaxed_in": "r²SCAN+rVV10", "starting_structure": "a measured one from the Crystallography Open Database"}, "values": {"filled_shells": {"Ba 5p": {"electrons_per_atom": 5.9, "centre_eV": -11.81, "lower_mark_eV": -12.4, "upper_mark_eV": -11.0}, "Bi 6s": {"electrons_per_atom": 1.8, "centre_eV": -9.63, "lower_mark_eV": -12.5, "upper_mark_eV": -3.2}, "Bi 6p": {"electrons_per_atom": 1.9, "centre_eV": -3.42, "lower_mark_eV": -5.0, "upper_mark_eV": -1.8}, "O 2p": {"electrons_per_atom": 5.2, "centre_eV": -2.62, "lower_mark_eV": -4.5, "upper_mark_eV": -1.4}, "Se 4p": {"electrons_per_atom": 4.9, "centre_eV": -1.79, "lower_mark_eV": -4.0, "upper_mark_eV": -0.7}}, "shares_within_0.3_eV_of_the_valence_band_top_percent": {"Se 4p": 74, "Bi 6s": 12, "O 2p": 6, "Ba 5d": 3, "Bi 6p": 3, "the rest": 2}, "shares_within_0.3_eV_of_the_conduction_band_bottom_percent": {"Bi 6p": 58, "Se 4p": 12, "Ba 5d": 8, "O 2p": 4, "Bi 6s": 1, "the rest": 17}, "shares_of_the_highest_filled_state_percent": {"Se 4p": 74, "Bi 6s": 14, "O 2p": 6, "Ba 5d": 2, "Bi 6p": 1, "the rest": 3}, "shares_of_the_lowest_empty_state_percent": {"Bi 6p": 60, "Se 4p": 10, "Ba 5d": 10, "O 2p": 3, "Bi 6s": 1, "the rest": 17}}, "ground_state": {"method": "r²SCAN+rVV10", "program": "our DFT code", "energy_above_hull_meV_per_atom": 0, "magnetic_order": "none"}, "notes_on_the_results": {"notes": ["The highest energy at which Ba 5p holds most of the states is −11.32 eV, and the next band begins 1.00 eV above that.", "The remaining notes are on the crystal's structure and ground state.", "The crystal's relaxation began in space group P2_1/c with 18 atoms in the primitive cell, and ended within 0.03 Å of the higher symmetry of space group C2/m."]}, "run_times": {"this_property": ["Our DFT code, r²SCAN+rVV10 single point with density of states, 2 runs (9 atoms, 7×7×7 k-mesh, 15×15×15 k-mesh for the density of states): 64 to 68 s each on 16 vCPUs (AMD EPYC).", "Of these, the runs added for the analysis of the shells (methods run: r²SCAN+rVV10) used 18 vCPU-minutes.", "Of these, the runs added for the analysis of the band edges (methods run: r²SCAN+rVV10) used 17 vCPU-minutes.", "A calculation may also rest on runs that weren't added for it."]}}